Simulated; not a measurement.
{"formula": "Ni3SnSb5", "space_group": "P2/m", "property": "orbital make-up of the electronic states", "method": {"name": "r²SCAN, with Löwdin's projections of the states", "program": "our DFT code", "known_error": "In our tests on 61 crystals, our DFT code and VASP agreed within 0.05 eV on a centre and 1 point on a share nine times in ten, but another choice of orbitals often changes a share by 10 to 60% of itself, and typically moves a centre by 0.1 eV, or by 0.3 for an early metal's d and 0.7 for a metal's p."}, "notes": ["Our DFT code projects the states on free atoms' orbitals, made orthogonal by Löwdin's method, and our own script averages over energy, so counts and shares are approximate.", "A shell's centre is the mean energy of the middle 80% of its filled states, over all its element's atoms, and its marks are the means around their 10% and 90% points. Its count includes its share of the bonds, so a formally empty shell has one too.", "Energies are from the Fermi level, and states are counted down to −12 eV, or −17 for Sn 5s, Sn 5p, Sb 5s and Sb 5p. A shell may have gaps between its marks, so its centre is a mean and needn't be a level. Weight in a distant band can pull a mark far out, and the centre too.", "Densities of states are of both spins, and are converged to about 5%, except beside narrow peaks and in dips. Those at the Fermi level are averaged over about 0.1 eV, so beside a steep edge they take in its tail.", "The rest of the states lies in shells that aren't named, such as most elements' outer s, or in no orbital, as between the atoms. Most metals' empty p shells aren't projected on, so their neighbours' counts and shares take in part of that weight.", "These states are calculated without spin–orbit coupling, which would split Sb 5p and Sn 5p.", "The remaining notes are on the crystal's structure and ground state.", "r²SCAN puts grey tin, the reference for Sn, about 0.1 eV per atom too far below white tin, the metal (against the real difference in Mehl et al., arXiv:2010.07168). So a metal's formation energy can be about 0.1 eV too high for each Sn atom, as our fit to measured intermetallics also finds, with a wide scatter. That changes its energy above the hull only where elemental Sn is a competing phase."], "values": {"filled_shells": {"Ni 3d": {"electrons_per_atom": 8.9, "centre_eV": -2.44, "lower_mark_eV": -3.7, "upper_mark_eV": -1.5}, "Sn 5s": {"electrons_per_atom": 1.6, "centre_eV": -7.08, "lower_mark_eV": -10.0, "upper_mark_eV": -3.0}, "Sn 5p": {"electrons_per_atom": 2.6, "centre_eV": -3.15, "lower_mark_eV": -8.5, "upper_mark_eV": -0.7}, "Sb 5s": {"electrons_per_atom": 1.7, "centre_eV": -9.45, "lower_mark_eV": -11.7, "upper_mark_eV": -4.5}, "Sb 5p": {"electrons_per_atom": 3.3, "centre_eV": -3.32, "lower_mark_eV": -7.2, "upper_mark_eV": -0.9}}, "states_at_the_fermi_level_per_eV_per_atom": 0.36, "mean_states_per_eV_per_atom_in_ranges_from_the_fermi_level": {"−1.5 to 0 eV": 0.51, "−0.3 to 0 eV": 0.3, "0 to 0.3 eV": 0.38, "0 to 1.5 eV": 0.43}, "shares_at_the_fermi_level_percent": {"Sb 5p": 47, "Ni 3d": 31, "Sb 5s": 8, "Sn 5p": 8, "Sn 5s": 2, "the rest": 5}, "states_at_the_fermi_level_per_eV_per_atom_of_its_element": {"Ni 3d": 0.33, "Sn 5s": 0.052, "Sn 5p": 0.25, "Sb 5s": 0.05, "Sb 5p": 0.31}}, "structure": {"cell": {"a": 6.36, "b": 3.83, "c": 15.54, "beta": 90.45}, "sites": [["Ni", "1a", 0, 0, 0], ["Ni", "1h", 0.5, 0.5, 0.5], ["Ni", "2m", 0.0056, 0, 0.6644], ["Ni", "2n", 0.4965, 0.5, 0.8362], ["Sn", "2m", 0.353, 0, 0.2603], ["Sb", "2m", 0.3574, 0, 0.928], ["Sb", "2m", 0.3615, 0, 0.5931], ["Sb", "2n", 0.14, 0.5, 0.0963], ["Sb", "2n", 0.1404, 0.5, 0.4267], ["Sb", "2n", 0.1441, 0.5, 0.7587]], "relaxed_in": "r²SCAN", "starting_structure": "a calculated one from the Alexandria database"}, "ground_state": {"method": "r²SCAN", "program": "our DFT code", "energy_above_hull_meV_per_atom": 5, "magnetic_order": "none"}, "notes_on_the_results": {"notes": ["Within 1.5 eV of the Fermi level the density of states, per eV and atom and averaged over about 0.1 eV, is highest (0.96) at the lower end of that range. Within 1.5 eV of the Fermi level it is lowest (0.28) at −0.30 eV."]}, "run_times": {"this_property": ["Our DFT code, r²SCAN single point with density of states (18 atoms, 162 k-points, 935-point k-mesh for the density of states): 4.0 min on 16 vCPUs (Intel Xeon)."]}}